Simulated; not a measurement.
{"formula": "RbAuThSe3", "space_group": "Cmcm", "property": "effective masses", "method": {"name": "r²SCAN+rVV10 without spin–orbit coupling or phonons, as the bare bands' conductivity masses, averaged over each edge's carriers at 300 K", "program": "The DFT code and BoltzTraP2 26.3.1", "known_error": "We have no test on the bands of thorium, whose masses depend strongly on the functional."}, "notes": ["A carrier's mass is the harmonic mean over directions.", "The distance to the next band is the least at one k-point, among the states within 0.1 eV of the edge.", "In reality an actinide's 5f bands are much changed by spin–orbit coupling and by correlation, which are left out, so the figures for any edge that is made of them are only a rough guide.", "The remaining notes are on the crystal's structure and ground state.", "The gap in r²SCAN+rVV10 is typically 20 to 30% too narrow, by our tests."], "structure": {"cell": {"a": 4.265, "b": 14.962, "c": 10.905}, "sites": [["Rb", "4c", 0, 0.2512, 0.25], ["Au", "4c", 0, 0.5397, 0.25], ["Th", "4a", 0, 0, 0], ["Se", "4c", 0, 0.9296, 0.25], ["Se", "8f", 0, 0.3693, 0.548]], "relaxed_in": "r²SCAN+rVV10", "starting_structure": "a calculated one from the Open Quantum Materials Database"}, "values": {"electron_mass_mₑ": 0.37, "electron_masses_by_direction_mₑ": {"along a": 0.33, "along b": 0.38, "along c": 0.42}, "electron_density_of_states_mass_mₑ": 0.35, "effective_density_of_conduction_states_at_300_K_per_cm3": 5.1e+18, "conduction_bottom_at": "Γ", "distance_to_the_next_conduction_band_eV": 0.26, "hole_mass_mₑ": 0.85, "hole_masses_by_direction_mₑ": {"along a": 0.35, "along c": 1.4, "along b": 34}, "hole_density_of_states_mass_mₑ": 1.7, "effective_density_of_valence_states_at_300_K_per_cm3": 5.6e+19, "valence_top_at": "Γ", "distance_to_the_next_valence_band_eV": 0.25}, "ground_state": {"method": "r²SCAN+rVV10", "program": "dft", "energy_above_hull_meV_per_atom": 0, "magnetic_order": "none"}, "run_times": {"this_property": ["r²SCAN+rVV10 single point with band energies, 6 runs (12 atoms, 48 k-points): from 14 s (bands at 42 k-points) to 32 s (bands at 320 k-points) on 16 vCPUs (Intel Xeon), summing to 2.2 min.", "BoltzTraP2, band interpolation and Boltzmann transport (12 atoms, 8 bands, 504 irreducible k-points): 10 s on 4 vCPUs (AMD EPYC).", "Together these used 36 vCPU-minutes."]}}